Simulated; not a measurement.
{"formula": "NpB12", "space_group": "Fm-3m", "property": "phonon-limited electrical resistivity", "method": {"name": "Harmonic phonons and their coupling to each spin's electrons by linear response in PBEsol, without spin–orbit coupling, and then the Boltzmann equation with the spins held in the ground state's order, whose result our own script scales to the converged plasma energies", "program": "dft", "known_error": "It leaves out magnons and disorder of the spins, and in our tests it gave 0.24 to 0.79 times the measured resistivities of seven magnets that are ordered at 300 K, and Fe's current a polarisation of 21%, against 77% measured in a film (arXiv:2412.20531), but no crystal in those tests has f electrons among its bands."}, "notes": ["The mesh of phonons stands for a supercell 15 Å wide.", "The current is shared between the spins by Ziman's formula, as if only phonons scattered, and no collision flipped a spin.", "Magnons and disorder of the spins are left out. They add to the resistivity and mix the two spins' currents, the more so the nearer the ordering temperature is, which isn't calculated here. PBEsol treats the f electrons of Np as ordinary band electrons, which is wrong where they are nearly localised. Spin–orbit coupling, which mixes the spins, is left out too, and may matter with Np.", "A magnet's phonons are interpolated plainly, with no correction from the mesh for the Fermi surface, which can put λ a fifth or more off.", "These numbers are for spins that are held in order, which can itself make directions differ. If the real crystal orders only below 300 K, or not at all, then at 300 K its current isn't polarised, and any disordered moments may scatter more than the phonons do.", "It's in PBEsol since we don't run r²SCAN's linear response on magnets.", "The remaining notes are on the crystal's structure and ground state.", "A partly filled 5f shell has several states in r²SCAN, and a calculation can end in one that is up to 0.1 eV per atom above the lowest, with another gap and another ranking of the magnetic orders. In our tests, r²SCAN's volumes for metals with moments on uranium, plutonium or americium ran from 6% too small to 15% too large.", "The ground state's moments on neptunium are the spins alone, without the orbital moments that spin–orbit coupling brings. The real moments on neptunium, and their order, may be quite different, and in many such metals they vanish.", "DFT can miss strong correlation in the 5f bands of neptunium, so the real states at the Fermi level may be quite different.", "r²SCAN can give a metal moments that are too large, or that the real one lacks, and can choose the wrong order."], "caution": "Some of these results are doubtful; see the notes after them.", "structure": {"cell": {"a": 7.484}, "sites": [["Np", "4a", 0, 0, 0], ["B", "48i", 0.5, 0.1691, 0.1691]], "relaxed_in": "r²SCAN", "starting_structure": "a calculated one from the Materials Project"}, "values": {"resistivity_300K_microohm_cm": 11, "current_weighted_mean_free_path_300K_nm": 17, "currents_spin_polarisation_towards_the_majority_percent": -54, "carriers_by_spin": {"majority": {"plasma_energy_eV": 1.2, "states_at_fermi_level_per_eV_per_atom": 0.54, "electron_phonon_coupling_lambda": 0.056, "transport_electron_phonon_coupling": 0.079}, "minority": {"plasma_energy_eV": 3.4, "states_at_fermi_level_per_eV_per_atom": 0.086, "electron_phonon_coupling_lambda": 0.24, "transport_electron_phonon_coupling": 0.25}}}, "ground_state": {"method": "r²SCAN", "program": "dft", "energy_above_hull_meV_per_atom": 0, "magnetic_order": "ferromagnetic"}, "notes_on_the_results": {"notes": ["The values aren't for the structure given, but for the one to which it relaxes again in PBEsol, where its volume is 2.8% smaller. The moments within its atoms' spheres are 15% below the ground state's, and its net moment is 2.92 μB per formula unit, against the ground state's 3.65.", "Any mean free path isn't scaled to the converged plasma energies, and its convergence wasn't checked. With an eighth of the points on the mesh for the Fermi surface, the resistivity differs by 3%. For a spin that carries much of the current, the density of states on the mesh for the Fermi surface is 6% above the converged one, so λ is probably about as much too high. The phonons' own mesh wasn't refined. At q = (0.25, 0.25, 0.75) and q = (0.25, 0.25, −0.25) in the reciprocal axes of the cell that is given, where a distortion would double the magnetic cell, the phonons are merely interpolated, so an instability there could be missed."]}, "run_times": {"this_property": ["PBEsol single point (26 atoms, 49 k-points, spin-polarised): 6 s on 4 vCPUs (Intel Xeon).", "PBEsol single point (26 atoms, 500 k-points, spin-polarised): 12 s on 16 vCPUs (Intel Xeon).", "PBEsol relaxation (26 atoms, 196 k-points, spin-polarised, 5 steps): 39 s on 16 vCPUs (Intel Xeon).", "PBEsol DFPT electron–phonon coupling with its ground state and Boltzmann resistivity (26 atoms, 128 k-points, 16-point q-mesh, 3,456-point fine k- and q-mesh, spin-polarised): 53 min on 60 vCPUs (Intel Xeon).", "Together these used 53 vCPU-hours."]}}